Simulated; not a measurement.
{"formula": "Zr3Au", "space_group": "Pm-3n", "property": "relaxed structure and ground state", "method": {"name": "optB86b-vdW", "program": "VASP 6.6.1", "in_general": "The crystal is relaxed with density functional theory in VASP, a plane-wave PAW code, using optB86b-vdW, a nonlocal van der Waals functional, with spin. DFT starts from a learned potential's guess (PET-MAD or PET-OMat) where that lies near the starting structure, and from the starting structure too where the guess goes far. A few collinear magnetic orders are tried wherever a moment survives, and the relaxation keeps the starting symmetry unless such an order lowers it. All this is at 0 K, for perfectly ordered crystals, without zero-point energy, spin–orbit coupling or a Hubbard U. VASP gives the energies, forces and stresses, and our own optimiser moves the atoms and the cell, with the stress corrected for the finite cutoff."}, "structure": {"cell": {"a": 5.478}, "sites": [["Zr", "6c", 0.25, 0, 0.5], ["Au", "2a", 0, 0, 0]], "relaxed_in": "optB86b-vdW", "starting_structure": "a measured one from the Crystallography Open Database", "before_relaxation": {"space_group": "Pm-3n", "cell": {"a": 5.486}, "sites": [["Zr", "6c", 0.25, 0, 0.5], ["Au", "2a", 0, 0, 0]]}}, "values": {"volume_Å3_per_atom": 20.55, "density_g_per_cm3": 9.51, "formation_energy_eV_per_atom": -0.38, "band_gap_eV": 0.0, "magnetic_order": "none"}, "measured": ["Measured at an unlisted temperature: a = 5.486 Å (Zeitschrift für Metallkunde 53, 433, 1962; COD 1510331). The relaxed volume is 0.4% smaller."], "notes_on_the_results": {"notes": ["Relaxed Zr₃Au: space group Pm-3n, 8 atoms in the primitive cell, 20.55 Å³ per atom, 9.51 g/cm³", "Neighbours: Zr has 10 Zr (2 at 2.74 and 8 at 3.35 Å) and 4 Au at 3.06 Å. Au has 12 Zr at 3.06 Å [icosahedron].", "Formation energy: −0.380 eV per atom, from hcp Zr (space group P6_3/mmc) and fcc Au (space group Fm-3m).", "Magnetism: no moments. No lower state came from starting with parallel or opposed spins.", "Band gap (optB86b-vdW): none, so it is a metal. The density of states at the Fermi level, averaged over about 0.1 eV, is 1.10 per eV per atom."]}, "run_times": {"this_calculation": ["VASP, optB86b-vdW single point, 6 runs (8 atoms): from 40 s (128 k-points, light settings) to 83 s (128 k-points, spin-polarised, light settings) on 16 vCPUs (AMD EPYC), summing to 5.7 min.", "VASP, optB86b-vdW single point, 3 runs (16 atoms, spin-polarised, light settings): from 2.0 min to 4.0 min (both of those: 64 k-points) on 32 vCPUs, summing to 9.5 min.", "The learned potential PET-OMat, finite-difference Hessian to precondition DFT's relaxation (8 atoms): 8 s on 4 vCPUs (AMD EPYC).", "VASP, optB86b-vdW relaxation (8 atoms, 108 k-points, 4 steps): 99 s on 16 vCPUs (AMD EPYC).", "VASP, optB86b-vdW single point with band energies (8 atoms, 250 k-points, bands at 48 k-points): 1.8 min on 16 vCPUs (AMD EPYC).", "Together these used 7.5 vCPU-hours."]}}